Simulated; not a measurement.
{"property": "formation energy and charge levels of a defect in a 2D semiconductor or insulator", "host": "monolayer TiS₃ (ZrSe₃ type)", "formula": "TiS3", "defect": "Te on an inner site of S", "symbol": "Te_S(inner)", "series": ["Atoms on an inner site of S, in monolayer TiS₃, with what is put in changing", "Monolayers with Te on the site of an anion, with the host changing"], "method": "Plane-wave PAW DFT in our DFT code, on a free-standing monolayer that repeats only in its plane, with no symmetry and no vibrations. r²SCAN+rVV10 made 61 rough relaxations in a cell of 64 sites at one k-point, from different sites, remade bonds, random moves and net spins, and from the lowest neutral shapes among 120 relaxations in a learned potential. The search had no starts from the learned potential PET-MAD. In 3,051 other cases its starts gave a neutral form over 0.1 eV (4% of a typical gap) below the other first starts' in 1.0%, and such a form of another defect in 2.4%. That test covered only neutral states. r²SCAN+rVV10 relaxed the lowest few at each charge in the main cell of 192 sites at Γ, and HSE06, which has no dispersion here, relaxed the lowest few of those, and each charge's shape at the next. r²SCAN+rVV10 also tried HSE06's lowest. rev-vdW-DF2 relaxed only r²SCAN+rVV10's lowest, or failing that HSE06's. Each of these three functionals has its own lattice, which is held. Forces were brought under 0.025 eV/Å. The charges from −2 to +2 were tried. The screened hybrid is a single point on HSE06's structure. It is r²SCAN with a share of exact exchange that follows the sheet's calculated screening, from 8% at short range to 100% at long range. Spin–orbit coupling is only in the values that name it, which are single points with any moment along the normal. Each listed charge's lowest state in the main cell was tested by our DFT code's search for lower electronic states. A charged cell is corrected to a lone defect by our own form of the dielectric-slab correction (after Komsa and others, Phys. Rev. X 4, 031044), with r²SCAN+rVV10's static polarisabilities and the far atoms' potentials. The large cell has 320 sites.", "lab_check_and_known_error": "This kind missed its lab check for levels, sites and ionisation energies, and passed it for the type of doping. The levels were measured by tunnelling in Mo and W dichalcogenides on substrates, while these sheets are free, and are themselves uncertain by 0.1 to 0.35 eV. With spin–orbit shifts added, HSE06's one-electron levels missed 21 measured depths by 0.30 eV on average (14% of the gap, against a mark of 10%), mostly by being shallower, and ordered 87% of clearly different pairs rightly. Its charge transition levels missed 12 by 0.29 eV (15%), the screened hybrid's by 0.27 (14%), and both ordered only 55% rightly. HSE06 had the measured type of doping in 24 of 26 cases, and the site, shape or spin in 10 of 14, some of them measured on thicker crystals, and two hosts' ionisation energies missed by 3% on average. Before doubtful measurements were set aside those were 25 of 29, 10 of 15 and, for three hosts, 6%. No formation energy was checked against a measurement. In r²SCAN+rVV10, and mostly in Mo and W dichalcogenides, a cell about twice as large moved formation energies and levels by 0.02 eV on average (under 1% of the mean energy or gap), though a shallow carrier's can move by 0.2. In that functional VASP repeated 49 formation energies to 0.02 eV on average (0.7% of their mean size), and 99 levels to under 0.01 eV (0.3% of the gap). In 59 cases from across this kind, a search with three times the starts found an HSE06 state that was over 0.1 eV lower (4% of a typical gap) at 10 of 195 charges, by up to 0.85 eV, though at none in a Mo or W dichalcogenide.", "definitions": "A defect counts as named while its guests stay near their sites and no other atom leaves its own by most of a bond. Other defects of the same atoms, such as swaps, weren't searched in full. Charge transition levels are thermodynamic, between the lowest shapes and spins found at each charge, and include the weakly screened energy of charging a sheet in vacuum. Of the band gaps, only the screened hybrid's and G₀W₀'s have that energy too, so a level just beyond another method's edge (a negative depth) can be inside a free sheet's gap. The screened hybrid's depths can be a few tenths of an eV too large, as its gap is mostly wider than G₀W₀'s and lacks spin–orbit coupling. A substrate or a dielectric would narrow the gap, and make donors and acceptors shallower. A carrier spreads over the cell if its mean weight on the outer half of the atoms is over 60% of that on all. A charge that is only such a carrier isn't counted, and a method that doesn't hold a charge has no value for its levels. A defect that is positive at mid-gap acts as a donor, and one that is negative as an acceptor, while a neutral one may still be a deep trap. There two charges are given where a level lies within 0.1 eV, and a neutral defect's spread carrier counts as given up. The screening length is 2π times the in-plane polarisability. One-electron levels are Kohn–Sham eigenvalues above that method's valence band, aligned by the far atoms with no charge correction. They're among the ten bands on either side of the last filled one, less those that spread over the cell. Without spin or spin–orbit coupling each holds two electrons. HSE06's solid reservoirs have r²SCAN+rVV10's cells, which are scaled to its own minimum unless they hold layers, chains or molecules. In a limit that is rich in one of the host's elements, the monolayer sets the other's, and no further compound is considered. A method in which the monolayer is unstable against its elements has no such limits. Heights count from the bent sheet, and nearest atoms are in Å from the defect's middle, with z along the normal. Moments are Hirshfeld's. A small v is a vacancy.", "notes": ["At the charge +2, r²SCAN+rVV10 didn't hold a further hole at the defect.", "At the charge +1, r²SCAN+rVV10 didn't hold a further hole at the defect.", "At the charge -1, r²SCAN+rVV10 didn't hold a further electron at the defect.", "At the charge -2, r²SCAN+rVV10 didn't hold a further electron at the defect."], "host_values": {"lattice_constants_Å": {"HSE06": [3.395, 5.007], "r²SCAN+rVV10": [3.401, 5.007], "rev-vdW-DF2": [3.396, 4.993]}, "bonds_in_HSE06_Å": {"S–S": [2.03], "Ti–S": [2.44, 2.47, 2.66]}, "band_gap_eV": {"HSE06": 1.09, "screened hybrid": 1.51, "r²SCAN+rVV10": 0.52, "rev-vdW-DF2": 0.3, "r²SCAN+rVV10 with spin–orbit coupling": 0.52, "G₀W₀ from r²SCAN, on HSE06's structure": 1.37}, "valence_band_from_the_vacuum_eV": {"HSE06": -5.76, "screened hybrid": -6.03, "r²SCAN+rVV10": -5.59, "rev-vdW-DF2": -5.58, "r²SCAN+rVV10 with spin–orbit coupling": -5.59}, "static_screening_length_in_r²SCAN+rVV10_Å": 69.6, "formation_energy_eV_per_formula_unit": {"HSE06": -4.48, "r²SCAN+rVV10": -4.47, "rev-vdW-DF2": -4.16}}, "formation_energy_when_neutral_eV": {"from solid Te (P3_121) and α-S": {"HSE06": 1.45, "r²SCAN+rVV10": 1.6, "rev-vdW-DF2": 1.54, "r²SCAN+rVV10 in the large cell": 1.59}, "on the two limits": "They are lower bounds, since a guest's own compounds with the host's elements may form first, which can raise them by several eV.", "Ti-rich, with Te from solid Te (P3_121)": {"HSE06": -0.04, "r²SCAN+rVV10": 0.11, "rev-vdW-DF2": 0.16}, "S-rich, with Te from solid Te (P3_121)": {"HSE06": 1.45, "r²SCAN+rVV10": 1.6, "rev-vdW-DF2": 1.54}}, "charge_with_the_Fermi_level_at_mid_gap": {"HSE06": "0", "screened hybrid": "0", "r²SCAN+rVV10": "0", "rev-vdW-DF2": "0"}, "charges_stable_within_the_gap": {"HSE06": [0], "screened hybrid": [0]}, "charge_transition_levels": [], "agreement_of_the_methods": "HSE06, r²SCAN+rVV10 and rev-vdW-DF2 agree on the sign of the formation energy from the elements, and span 0.15 eV, or 9% of the largest. HSE06, screened hybrid, r²SCAN+rVV10 and rev-vdW-DF2 agree on its charge at mid-gap.", "states": [{"charge": 0, "method": "HSE06", "net_spin_μB": 0, "structure": "One Te lies 0.15 Å outwards from a site of S, with 4 Ti at 2.68 (×2) and 2.78 (×2) Å.", "Bader_charges_e": ["Te -0.48"], "one_electron_levels_in_the_gap_eV": {"HSE06": [], "r²SCAN+rVV10 with spin–orbit coupling": []}, "nearest_atoms": ["Te 0.00 0.00 0.58", "Ti 1.76 0.00 -1.43", "Ti -1.76 0.00 -1.43", "Ti 0.00 2.65 1.43", "Ti 0.00 -2.65 1.43", "S 1.69 2.53 -0.40", "S 1.69 -2.53 -0.40", "S -1.69 -2.53 -0.40", "S -1.69 2.53 -0.40", "S 1.71 -1.57 2.86", "S 1.70 1.57 2.86", "S -1.70 -1.57 2.86", "S -1.71 1.57 2.86", "S -3.40 0.00 0.41", "S 3.40 0.00 0.41", "S 0.00 1.01 -2.86", "S 0.00 -1.02 -2.86"]}], "run_times": ["r²SCAN+rVV10 single point in our DFT code (64 atoms): 19 s on 4 vCPUs (AMD EPYC).", "r²SCAN+rVV10 rough relaxations of the search, up to eight in turn, in our DFT code, 14 runs (64 atoms): 37 to 1,316 s each on 4 vCPUs (AMD EPYC 9755).", "relaxations with a learned potential, and not DFT (64 atoms): 6 s on one shared H100.", "r²SCAN+rVV10 single point in our DFT code, 3 runs (192 atoms): 58 to 125 s each on 16 vCPUs (AMD EPYC, AMD EPYC 9755).", "r²SCAN+rVV10 relaxation in our DFT code, 8 runs (192 atoms): 143 to 361 s each on 16 vCPUs (AMD EPYC 9755, Intel Xeon 6975P-C).", "HSE06 single point in our DFT code (192 atoms): 14 s on one H200.", "HSE06 relaxation in our DFT code (192 atoms): 14 s on one H100.", "HSE06 search for a lower electronic state in our DFT code (192 atoms): 66 s on one H100.", "r²SCAN+rVV10 search for a lower electronic state in our DFT code (192 atoms): 1,248 s on 16 vCPUs (AMD EPYC 9755).", "screened hybrid single point in our DFT code (192 atoms): 42 s on one H200.", "screened hybrid single point with a search for a lower electronic state in our DFT code (192 atoms): 58 s on one H100.", "rev-vdW-DF2 single point in our DFT code (192 atoms): 39 s on 16 vCPUs (AMD EPYC).", "rev-vdW-DF2 relaxation with a search for a lower electronic state in our DFT code (192 atoms): 181 s on 16 vCPUs (AMD EPYC 9755).", "r²SCAN+rVV10 spin–orbit single point in our DFT code (192 atoms): 20 s on one H200.", "r²SCAN+rVV10 spin–orbit single point with a search for a lower electronic state in our DFT code (192 atoms): 26 s on one H100.", "r²SCAN+rVV10 single point in our DFT code (320 atoms): 13 s on one H200.", "r²SCAN+rVV10 relaxation in our DFT code (320 atoms): 16 s on one H100."]}